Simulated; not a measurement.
{"formula": "Sc4Au3Al", "space_group": "R-3m", "property": "plasma frequency and Fermi velocity", "method": {"name": "r²SCAN", "program": "The DFT code and BoltzTraP2 26.3.1", "known_error": "In our tests on 28 metals, its plasma frequencies missed the measured ones by 13% in the median and were mostly too high, most of all in the magnets Fe and FeSn, at 1.7 and 2.6 times the measured."}, "notes": ["BoltzTraP2 interpolated the bands from 396 irreducible k-points. The sums over the Fermi surface are at 300 K, without spin–orbit coupling. The plasma frequency is Drude's, unscreened. All electrons are taken to have one mean free path λ, which isn't calculated. Correlations that make electrons heavier are left out."], "structure": {"cell": {"a": 4.77, "c": 23.688}, "sites": [["Sc", "6c", 0, 0, 0.1205], ["Sc", "6c", 0, 0, 0.3732], ["Au", "3a", 0, 0, 0], ["Au", "6c", 0, 0, 0.2379], ["Al", "3b", 0, 0, 0.5]], "relaxed_in": "r²SCAN", "starting_structure": "a calculated one from the Alexandria database"}, "values": {"plasma_frequency_eV": 3.67, "rms_fermi_velocity_1e5_m_per_s": 4.32, "resistivity_times_mean_free_path_1e-16_ohm_m2": 16.7, "lowest_plasma_frequency_eV": 2.79, "highest_plasma_frequency_eV": 4.04, "resistivity_times_mean_free_path_along_best_axis_1e-16_ohm_m2": 14.2, "resistivity_times_mean_free_path_along_worst_axis_1e-16_ohm_m2": 26.2}, "ground_state": {"method": "r²SCAN", "program": "dft", "energy_above_hull_meV_per_atom": 25, "magnetic_order": "none"}, "notes_on_the_results": {"notes": ["The plasma frequency is 4.04 eV in the ab plane and 2.79 along c, with a root mean square of 3.67. On their own k-mesh, these sums have 0.54 states per eV and atom at the Fermi level.", "The resistivity times λ is 14.2 × 10⁻¹⁶ Ω m² in the ab plane and 26.2 along c, with a harmonic mean of 16.7."]}, "run_times": {"this_property": ["r²SCAN single point with band energies, 2 runs (8 atoms, 256 k-points): 15 s (bands at 58 k-points) and 23 s (bands at 144 k-points) on 4 vCPUs (AMD EPYC).", "r²SCAN single point with band energies, 3 runs (8 atoms, 256 k-points): from 10 s (bands at 396 k-points) to 12 s (bands at 320 k-points) on 16 vCPUs (AMD EPYC), summing to 32 s.", "BoltzTraP2, band interpolation and Boltzmann transport, 3 runs (8 atoms, 6 bands): from 5 s (58 irreducible k-points) to 6 s (396 irreducible k-points) on 4 vCPUs (AMD EPYC), summing to 17 s.", "Together these used 12 vCPU-minutes."]}}